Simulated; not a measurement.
{"formula": "Sn6Se5S", "space_group": "C2/m", "property": "a calculation that gave no result", "of": {"calculation": "the study of a defect", "settings": {"put": "vacancy", "on": "Se", "light": true}}, "method": {"name": "the study of a defect, for the crystal as relaxed in r²SCAN+rVV10", "program": "dft"}, "notes": ["The remaining notes are on the crystal's structure and ground state.", "The ground state's two gaps alone don't show whether spin–orbit coupling has inverted the bands."], "caution": "The crystal's structure or ground state is in some doubt; see the notes after the results.", "structure": {"cell": {"a": 7.289, "b": 12.637, "c": 7.292, "beta": 109.5}, "sites": [["Sn", "4i", 0.2554, 0, 0.7449], ["Sn", "8j", 0.246, 0.3364, 0.7475], ["Se", "2a", 0, 0, 0], ["Se", "4g", 0, 0.33, 0], ["Se", "4h", 0, 0.1654, 0.5], ["S", "2d", 0, 0.5, 0.5]], "relaxed_in": "r²SCAN+rVV10", "starting_structure": "a calculated one from the Alexandria database"}, "ground_state": {"method": "r²SCAN+rVV10", "program": "dft", "energy_above_hull_meV_per_atom": 54, "magnetic_order": "none"}, "notes_on_the_results": {"notes": ["The crystal has no gap in HSE06, so its defects have no levels.", "The remaining notes are on the crystal's structure and ground state.", "The ground state's bands, in r²SCAN+rVV10, touch or overlap only slightly, and that functional can close a real gap."]}, "run_times": {"this_calculation": ["r²SCAN single point, 2 runs (12 atoms): 13 s (36 k-points) and 26 s (5×5×5 k-mesh) on 4 vCPUs (AMD EPYC).", "r²SCAN single point with band energies, 3 runs (12 atoms, 80 k-points): from 16 s (bands at 91 k-points) to 23 s (bands at 130 k-points) on 16 vCPUs (AMD EPYC), summing to 59 s.", "r²SCAN single point with band energies, 2 runs (12 atoms, 80 k-points): 23 s (bands at 14 k-points) and 24 s (bands at 10 k-points) on 4 vCPUs (AMD EPYC).", "HSE06 single point with band energies, 4 runs (12 atoms, 60 k-points): from 4.6 min (bands at 6 k-points) to 8.2 min (bands at 15 k-points) on 16 vCPUs (AMD EPYC), summing to 27 min.", "Together these used 7.6 vCPU-hours."]}}